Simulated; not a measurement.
{"step": "N2H4* → NH2NH* + H*", "covered_by": "(EtCp)*, 3 in the cell, or 1.9 a nm²", "abbreviations": {"EtCp": "ethylcyclopentadienyl, C7H9"}, "face": "Ru(0001)", "about": "Part of a network of reactions for the thermal atomic layer deposition of Ru on itself. The slab was cut from the crystal at rev-vdW-DF2's lattice (a = 2.711, c = 4.276 Å), and is 6.4 Å thick, with its lowest 50% of atoms held. In rev-vdW-DF2's tests of this slab with Cl, CO and an adatom, a finer k-mesh than the energies' moved an energy of adsorption by up to 0.01 eV (0.5%), a wider cell (where the site was the same) by 0.01 eV (0.6%), and more held layers by 0.07 eV (3.3%), where the percentages are of those energies' mean size.", "method": "Plane-wave PAW DFT in our DFT code. rev-vdW-DF2 made the structures and vibrations, from starts that learned potentials proposed, and r²SCAN+rVV10, optB88-vdW and RPBE are single points on those structures. optB88-vdW is close kin to rev-vdW-DF2, so their agreement shows little. RPBE has no dispersion, so it binds large fragments too weakly, to the slab and to each other. A star marks what is adsorbed. Energies are electronic, with no zero-point energy unless they say so. PET-MAD ran with D3 dispersion. The slab is Ru100, with its lowest 50 atoms held, in a cell of 1.59 nm² by 25 Å, with a dipole correction. Its k-mesh is 2×2 shifted for structures and 3×3 shifted for energies, which are extrapolated from a Gaussian smearing of 0.2 eV. Each energy had a search for lower electronic states. rev-vdW-DF2's also tested for a magnet, and the other methods have spin only where it found one. In a bond or a structure the slab's atoms are marked (s) and the layer's (l), and z is from the slab's highest atom under the layer alone. Atoms count as bonded within 1.22 times the sum of their covalent radii plus 0.1 Å, and hollows of different stacking aren't told apart. Wavenumbers are with the slab held still, so by the reduced mass the stretch of a bond to one of its atoms is too low, by up to about half where that atom is much the lighter. The layer is held still too, so the stretch of a heavy atom's bond to one of its light atoms can be several times too low. The layer's copies are spectators, and whatever the equation names is added to them. Every structure has that same count, which stay whole on the slab but are arranged anew, and its energy is taken against the layer alone, as its own search arranged it, which needn't be the lowest way. What is added can squeeze the spectators into the rest of a small cell, which can cost more than on a wide face at this coverage. Only a metal atom that is added, bare or in a complex, may bond to spectators, and not if one of its ligands is their like. Any other bond to one counts as another species, and so as another step. Whether such a layer would form, or last at a process's temperature, isn't tested here. Each reactant and product is at its lowest found, in a cell of its own with the whole layer.", "the_layer_alone_in_rev-vdW-DF2": {"copies_by_their_bonds": {"C to 1 Ru (×4); C to 2 Ru": 2, "C to 1 Ru (×5)": 1}}, "search": "The learned potential PET-MAD began 18 scans and 40 guesses with the bonds half made, tried tops in 112 further arrangements of the spectators, and refined the lowest. DFT tried 3 of its lowest paths, and a lower one may exist. Moves between sites, of the spectators too, are taken to be faster than the step.", "known_errors": ["Against 15 barriers of small molecules on Ru, Rh, Ir and NiAl, derived from measurements (three are those of functionals that match molecular beams, one of them RPBE), the mean absolute error was 0.41 eV (46% of the mean size) in rev-vdW-DF2, 0.50 (55%) in r²SCAN+rVV10, 0.35 (39%) in optB88-vdW and 0.16 (18%) in RPBE. On average rev-vdW-DF2 put the 7 from the gas 0.56 eV (77%) too low, the 5 splittings on the surface 0.29 eV (31%) too low and the 3 recombinations 0.28 eV (22%) too high. In rev-vdW-DF2, 29 differences between them of over 0.2 eV (0.87 on average) were 58% off, and 86% had the right sign. So rev-vdW-DF2 missed our pass mark (0.2 eV and 25%, with differences under 50% off and 85% right in sign). RPBE met it. Trends between faces are barely tested. No measured case had a halogen, a precursor or a large ligand, or was on Mo or a silicide.", "That check is of clean faces. Among spectators only two values were checked, water's binding among O on Ru and CO's barrier to burning among O on Rh (with 0.44 of a layer, against the measured 0.5), and the mean absolute error was 0.18 eV (20% of the mean size) in rev-vdW-DF2, 0.33 (37%) in r²SCAN+rVV10, 0.18 (21%) in optB88-vdW and 0.27 (30%) in RPBE. These are too few for a pass.", "A lower arrangement may exist. A fragment that is no step's reactant has seldom had such a start.", "Of 161 random states and tops on covered faces, a search twice as long from another seed found one lower by over 0.1 eV for 29 (18%), by 1.12 eV at most, and only a higher one for 25. It found one for 1 of the 2 that had none.", "In 14 random cases with no spin in the narrower cells, VASP's r²SCAN+rVV10 gave the saddles' heights over their two ends within 0.008 eV of this program's on average (1.0% of their mean size), and 0.04 eV at worst."], "outcome": "The top is a saddle that was converged on DFT's forces, with a negative curvature along its mode. DFT relaxations from its two sides gave the structures before and after it. Those could stop at 0.05 eV/Å, so either may be a shelf and no true minimum.", "top_above_the_reactants_eV": {"covered": {"rev-vdW-DF2": 0.8, "r²SCAN+rVV10": 0.84, "optB88-vdW": 0.82, "RPBE": 1.0, "range": "0.20 eV, 23% of their mean size (0.04 eV without RPBE)"}, "clean": {"rev-vdW-DF2": 0.86, "r²SCAN+rVV10": 0.93, "optB88-vdW": 0.9, "RPBE": 0.92}}, "top_above_the_free_molecule_eV": {"covered": {"rev-vdW-DF2": -0.31, "r²SCAN+rVV10": -0.43, "optB88-vdW": -0.25, "RPBE": 1.14, "range": "1.57 eV, 295% of their mean size (0.18 eV without RPBE)", "signs": "differ, but only by RPBE's"}, "clean": {"rev-vdW-DF2": -0.87, "r²SCAN+rVV10": -0.98, "optB88-vdW": -0.78, "RPBE": 0.13}}, "top_above_the_products_eV": {"covered": {"rev-vdW-DF2": 1.75, "r²SCAN+rVV10": 1.85, "optB88-vdW": 1.73, "RPBE": 1.98, "range": "0.25 eV, 14% of their mean size (0.12 eV without RPBE)"}, "clean": {"rev-vdW-DF2": 1.6, "r²SCAN+rVV10": 1.74, "optB88-vdW": 1.58, "RPBE": 1.53}}, "reaction_energy_eV": {"covered": {"rev-vdW-DF2": -0.95, "r²SCAN+rVV10": -1.01, "optB88-vdW": -0.91, "RPBE": -0.98, "range": "0.10 eV, 10% of their mean size (0.10 eV without RPBE)", "signs": "agree"}, "clean": {"rev-vdW-DF2": -0.74, "r²SCAN+rVV10": -0.81, "optB88-vdW": -0.68, "RPBE": -0.61}}, "rise_of_the_top_from_the_clean_face_eV": {"rev-vdW-DF2": 0.57, "r²SCAN+rVV10": 0.56, "optB88-vdW": 0.53, "RPBE": 1.01, "range": "0.48 eV, 72% of their mean size (0.04 eV without RPBE)", "signs": "agree"}, "rates": {"about": "By transition-state theory, at kT/h over the highest in free energy of the top and the two sides, with no tunnelling, diffusion or count of equivalent paths. Where two fragments meet, a constant is per site, and is to be multiplied by both coverages. The adsorbate's atoms vibrate harmonically on a rigid slab, with imaginary modes and those under 50 cm⁻¹ raised to that, which understates the entropy of what is loosely bound. They leave out the layer's own vibrations and the entropy of its arrangements.", "°C": [200, 300, 400], "forward": {"rev-vdW-DF2_zero_point_change_to_the_top_eV": -0.26, "rev-vdW-DF2_prefactor_over_the_top_at_300_°C_per_s": "1.0e+13", "log10_rate_constant_per_s": {"rev-vdW-DF2": [7.1, 8.2, 9.0], "r²SCAN+rVV10": [6.7, 7.8, 8.7], "optB88-vdW": [6.9, 8.0, 8.8], "RPBE": [5.0, 6.5, 7.5], "range": [2.1, 1.7, 1.5], "range_without_RPBE": [0.4, 0.4, 0.3]}}, "backward": {"rev-vdW-DF2_zero_point_change_to_the_top_eV": -0.11, "rev-vdW-DF2_prefactor_over_the_top_at_300_°C_per_s": "3.7e+13", "log10_rate_constant_per_s": {"rev-vdW-DF2": [-4.0, -0.8, 1.4], "r²SCAN+rVV10": [-5.1, -1.7, 0.6], "optB88-vdW": [-3.8, -0.7, 1.5], "RPBE": [-6.5, -2.9, -0.3], "range": [2.7, 2.2, 1.8], "range_without_RPBE": [1.3, 1.0, 0.9]}}, "from_the_gas": {"about": "Of an ideal gas that is trapped at every collision, and then either leaves or takes this step, on 15 sites a nm². It assumes a free way to where the path begins, which may be a ready hole in the layer, so the real chance may be orders of magnitude lower.", "collisions_per_site_and_s_at_10_Pa": [14000.0, 13000.0, 12000.0], "log10_chance_per_collision_if_the_way_in_is_free": {"rev-vdW-DF2": [0.0, -0.2, -0.5], "r²SCAN+rVV10": [0.0, 0.0, -0.1], "optB88-vdW": [-0.2, -0.5, -0.8], "RPBE": [-14.5, -12.6, -11.2], "range": [14.5, 12.6, 11.1], "range_without_RPBE": [0.2, 0.5, 0.7]}}}, "in_rev-vdW-DF2": {"apart": {"N2H4*": "N to 1 Ru (×2)", "H*": "H to 3 Ru", "NH2NH*": "N to 2 Ru; N to 1 Ru"}, "along_the_path": {"before": {"eV_against_the_top_on_the_structures_mesh": -0.71, "parting_N1–H3_Å": 1.03, "bonded": "N to 1 Ru (×2)"}, "top": {"eV_against_the_top_on_the_structures_mesh": 0.0, "parting_N1–H3_Å": 1.5, "bonded": "N to 1 Ru (×2); H to 1 Ru"}, "after": {"eV_against_the_top_on_the_structures_mesh": -1.06, "parting_N1–H3_Å": 3.54, "bonded": "N to 1 Ru (×2); H to 3 Ru"}}, "at_the_top": {"bonds_to_the_slab_Å": {"N1–Ru(s)": [2.13], "H3–Ru(s)": [1.85], "N4–Ru(s)": [2.19]}, "own_bonds_Å": {"N1–H2": 1.03, "N1–N4": 1.44, "N4–H5": 1.03, "N4–H6": 1.03}, "bader_charge_e": -0.22, "bader_charges_e": {"N1": -0.67, "H2": 0.33, "H3": 0.07, "N4": -0.68, "H5": 0.36, "H6": 0.37}, "work_function_eV": {"the_layer_alone": 3.76, "with_it": 3.42}, "wavenumbers_cm-1": "1195i 142 200 241 342 374 416 461 562 885 1004 1042 1169 1287 1540 3254 3273 3347", "to_the_nearest_spectators_Å": ["H6–H(l) 1.88", "H2–H(l) 2.06", "H5–H(l) 2.34"], "structure_Å": "N1 0.00 0.00 1.90; H2 0.01 -0.54 2.78; H3 1.28 0.49 1.30; N4 -0.87 1.15 2.00; H5 -0.40 1.93 2.47; H6 -1.73 0.91 2.52; Ru(s) -0.03 -0.71 -0.10; Ru(s) 1.42 1.63 -0.14; Ru(s) -1.30 1.63 -0.09; H(l) -3.33 -0.02 2.25; H(l) 1.18 -2.21 2.52; H(l) 1.81 2.63 2.79"}}, "notes": ["Some of the clean face's values are from a cell of another width.", "In RPBE the reactant lies above the free molecule at this structure, so barriers and rates from that state mean little there."], "doubts": ["The barrier to getting through the layer from the gas has no estimate here, and may be what limits this step."], "run_times": ["a search for a fragment's layers with the learned potential PET-MAD (244 atoms): 4,527 s on 16 vCPUs (AMD EPYC).", "anneals by molecular dynamics, and relaxations with a learned potential, and not DFT (148 atoms): 138 s on one shared H100.", "relaxations with a learned potential, and not DFT (148 atoms): 2 s on one shared H100.", "rev-vdW-DF2 relaxation of a slab in our DFT code, 4 runs (148 atoms): 525 to 856 s each on 16 vCPUs (AMD EPYC).", "rev-vdW-DF2 single point on a slab in our DFT code, with a search for lower electronic states, 4 runs (148 to 154 atoms): 71 to 1,306 s each on 16 vCPUs (AMD EPYC).", "a search for a fragment's poses with the learned potential PET-MAD (106 atoms): 143 s on 16 vCPUs (AMD EPYC).", "a search for a step's saddles with the learned potential PET-MAD, 2 runs (106 to 154 atoms): 1,766 to 2,874 s each on 16 vCPUs (Intel Xeon).", "a search for a fragment's poses among spectators with the learned potential PET-MAD (154 atoms): 918 s on 16 vCPUs (AMD EPYC).", "rev-vdW-DF2 search for a saddle and its ends in our DFT code, with the learned potential PET-MAD choosing the steps (154 atoms): 6,172 s on 16 vCPUs (Intel Xeon).", "r²SCAN+rVV10 single point on a slab in our DFT code, with a search for lower electronic states, 2 runs (148 to 154 atoms): 342 to 371 s each on 16 vCPUs (AMD EPYC).", "optB88-vdW single point on a slab in our DFT code, with a search for lower electronic states, 2 runs (148 to 154 atoms): 113 to 160 s each on 16 vCPUs (AMD EPYC).", "RPBE single point on a slab in our DFT code, with a search for lower electronic states, 2 runs (148 to 154 atoms): 97 to 199 s each on 16 vCPUs (AMD EPYC, Intel Xeon).", "rev-vdW-DF2 force constants of an adsorbate by finite differences in our DFT code (154 atoms): 1,408 s on 16 vCPUs (AMD EPYC)."]}